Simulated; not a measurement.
{"formula": "BiVO4", "space_group": "I4_1/a", "property": "lattice thermal conductivity", "of": {"temperature_K": 300}, "method": {"name": "the phonons' Boltzmann equation with three-phonon, four-phonon and isotope scattering, and wave-like tunnelling between branches, on forces from r²SCAN", "program": "The DFT code, phono3py 4.13 and FourPhonon 1.3, with our own scripts for the force constants", "known_error": "In our test of r²SCAN near 300 K on 7 crystals with such strongly damped phonons, it was typically a factor of 1.4 from the measured value, and mostly too low."}, "notes": ["The conductivity is a mean over directions, for the perfect lattice as it is at 0 K, whether or not that survives to this temperature.", "The force constants were fitted to the forces in 118 randomly displaced supercells, with Born charges found by perturbation theory with r²SCAN.", "The strongest bonds set the cubic forces' share, which says little of a loosely held atom.", "The carriers' medians are weighted by the heat that each mode carries, and that of the free path needn't be the product of the other two. These medians follow whichever modes still carry the heat, so more scattering can raise them.", "Branches are counted from the lowest at each wavevector.", "The phonons' mesh has 810 wavevectors, and a listed mode's share of the heat is that of all its equivalent wavevectors together. The modes nearest Γ also stand for the longer waves that the mesh misses, so their shares, and those of the lowest frequencies, depend on the mesh. The four-phonon rates are sampled at random, so the lifetime and share of a mode that is scattered mostly that way can be far off.", "Tunnelling between branches is in the conductivity, and is left out of the shares of the heat and of the medians. Tunnelling isn't calculated again for any figure in grains, with one isotope or without four-phonon scattering.", "The grains' walls are taken to scatter every phonon.", "Wavevectors q are in the reciprocal axes of the conventional cell.", "The vibrations are calculated without spin–orbit coupling, which can shift them with such heavy atoms.", "The remaining notes are on the crystal's structure and ground state.", "With spin–orbit coupling a gap in r²SCAN is usually too narrow, so it needn't be nearer the real one than the gap without."], "caution": "Some of these results are doubtful; see the notes after them.", "values": {"conductivity_W_per_m_K": 1.6, "conductivity_by_axis_W_per_m_K": {"a": 1.8, "b": 1.8, "c": 1.4}, "isotopically_pure_conductivity_W_per_m_K": 1.6, "conductivity_in_100_nm_grains_W_per_m_K": 1.6, "lattice_thermal_diffusivity_mm2_per_s": 0.65, "isochoric_heat_capacity_MJ_per_m3_K": 2.52, "heat_carriers": {"median_free_path_nm": 0.97, "median_speed_km_per_s": 2.1, "median_lifetime_ps": 0.5, "percent_of_heat_capacity_that_carries_half_the_heat": 11}, "frequency_below_which_heat_is_carried_cm-1": {"50%": 128, "90%": 377}, "percent_of_heat_by_frequency_cm-1": {"0 to 50": 31, "50 to 100": 12, "100 to 150": 11, "150 to 200": 10, "200 to 250": 9, "250 to 300": 6, "300 to 350": 7, "350 to 400": 7, "400 to 450": 3, "over 450": 4}, "percent_of_heat_by_branch": {"1": 11, "2": 15, "3": 9, "4": 2, "5": 4, "6": 4, "7 to 36": 55}, "modes_that_carry_the_most_heat": [{"branch": 2, "at": "q = (1/9, 0, 0)", "equivalent_wavevectors": 4, "frequency_cm-1": 22, "speed_km_per_s": 3.4, "lifetime_ps": 11, "percent_of_heat": 3.5}, {"branch": 3, "at": "q = (1/9, 0, 0)", "equivalent_wavevectors": 4, "frequency_cm-1": 38, "speed_km_per_s": 5.0, "lifetime_ps": 4.5, "percent_of_heat": 3.0}, {"branch": 2, "at": "q = (1/9, 0, 1/5)", "equivalent_wavevectors": 8, "frequency_cm-1": 26, "speed_km_per_s": 2.7, "lifetime_ps": 8.5, "percent_of_heat": 2.6}, {"branch": 1, "at": "q = (1/9, 0, 1/5)", "equivalent_wavevectors": 8, "frequency_cm-1": 22, "speed_km_per_s": 2.2, "lifetime_ps": 10, "percent_of_heat": 2.2}, {"branch": 3, "at": "q = (1/9, 0, 1/5)", "equivalent_wavevectors": 8, "frequency_cm-1": 46, "speed_km_per_s": 4.3, "lifetime_ps": 2.1, "percent_of_heat": 1.6}, {"branch": 3, "at": "q = (0, 0, 1/5)", "equivalent_wavevectors": 2, "frequency_cm-1": 29, "speed_km_per_s": 4.9, "lifetime_ps": 6.4, "percent_of_heat": 1.5}, {"branch": 1, "at": "q = (1/9, 0, 0)", "equivalent_wavevectors": 4, "frequency_cm-1": 17, "speed_km_per_s": 2.1, "lifetime_ps": 12, "percent_of_heat": 1.4}, {"branch": 1, "at": "q = (1/9, 1/9, 1/5)", "equivalent_wavevectors": 8, "frequency_cm-1": 26, "speed_km_per_s": 2.1, "lifetime_ps": 7.7, "percent_of_heat": 1.3}], "heat_capacity_weighted_anharmonic_linewidth_percent_of_frequency": 6.7, "cubic_forces_at_classical_thermal_displacements_percent_of_harmonic": 15, "four_phonon_percent_of_heat_carrying_phonons_scattering": 21, "tunnelling_percent_of_conductivity": 39}, "measured": ["The measured thermal conductivity of the lattice is 1.74 W/(m K), at room temperature, by the laser flash method, on a dense polycrystal, for the crystal whose published structure has space group C2/c (Nataf et al., arXiv:2307.14641, 2023).", "Defects scatter too, so a real sample's value tends to lie below a perfect crystal's.", "Measured on BiVO4 (C2/c): thermal conductivity 1.74 W/(m K) (polycrystal, 96% dense, 295 K, laser flash diffusivity with DSC heat capacity)."], "structure": {"origin_choice": 2, "cell": {"a": 5.121, "c": 11.621}, "sites": [["Bi", "4a", 0, 0.25, 0.125], ["V", "4b", 0, 0.25, 0.625], ["O", "16f", 0.1391, 0.0011, 0.7037]], "relaxed_in": "r²SCAN", "starting_structure": "a measured one from the Crystallography Open Database"}, "ground_state": {"method": "r²SCAN", "program": "dft", "energy_above_hull_meV_per_atom": 0, "magnetic_order": "none"}, "notes_on_the_results": {"notes": ["The conductivity would be 19% higher without four-phonon scattering, and unchanged in the relaxation-time approximation.", "Our own correction for the longest sound waves, which phono3py's mesh samples poorly, gives 5% of the conductivity.", "At 300 K its phonons are strongly damped. Heat then also shifts their frequencies, which is left out, and can change the value by a third or more.", "A separate calculation of its harmonic spectrum, by frozen waves, found no imaginary mode at its own wavevectors.", "The remaining notes are on the crystal's structure and ground state.", "The crystal's relaxation began in space group C2/c with 12 atoms in the primitive cell, and ended within 0.03 Å of the higher symmetry of space group I4_1/a.", "Without spin–orbit coupling, a wide gap in r²SCAN of an oxide of Bi is typically within about 10% of the measured edge of absorption."]}, "run_times": {"this_property": ["Drawing of randomly displaced supercells: 1 s on 4 vCPUs (AMD EPYC).", "r²SCAN single point, 44 runs: from 7 s (60 atoms, 6 k-points) to 15 s (60 atoms, 12 k-points) on 16 vCPUs (AMD EPYC), summing to 8.0 min.", "r²SCAN single point, 78 runs: from 11 s (36 atoms, 2×2×2 k-mesh) to 28 s (48 atoms, 2×2×2 k-mesh) on 4 vCPUs (AMD EPYC), summing to 25 min.", "r²SCAN DFPT permittivity and Born charges with their ground state (12 atoms, 128 k-points, 128-point k-mesh for the density and further k-points of its own for the field's response): 12 s on 16 vCPUs (AMD EPYC).", "phono3py and FourPhonon, phonon Boltzmann transport with three-phonon scattering and randomly sampled four-phonon processes, after a fit of force constants to given forces (12 atoms, 810 three-phonon q-points): 4.5 min on 16 vCPUs (AMD EPYC).", "Together these used 5.0 vCPU-hours."]}}